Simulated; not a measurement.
{"formula": "BaGe(SO4)2", "space_group": "R-3m", "property": "band gap", "method": {"name": "HSE06, without phonons or spin–orbit coupling, but for the values that name the coupling", "program": "dft", "known_error": "In our tests on crystals other than halides to which it gave 4 to 6 eV, HSE06 missed 14 measured band gaps by 0.4 eV on average, nearly always too narrow, and 28 edges of absorption by as much, either way."}, "notes": ["HSE06's band edges were sought on its k-mesh, at points where the ground state's bands lie at or near their edges, and where its own levels pointed to a narrower gap. So a place that symmetry doesn't fix is usually taken from those bands, and is only rough.", "Coordinates of k are in the reciprocal axes of the conventional cell."], "structure": {"cell": {"a": 5.356, "c": 18.78}, "sites": [["Ba", "3a", 0, 0, 0], ["Ge", "3b", 0, 0, 0.5], ["S", "6c", 0, 0, 0.2278], ["O", "6c", 0, 0, 0.1501], ["O", "18h", 0.1504, 0.8496, 0.256]], "relaxed_in": "r²SCAN", "starting_structure": "a calculated one from the Alexandria database"}, "values": {"band_gap_eV": 5.22, "gap_type": "indirect", "valence_top_at": "near k = (0.33, 0.33, 0)", "conduction_bottom_at": "zone-boundary point k = (0, 0.5, 1)", "least_direct_gap_eV": 5.42, "least_direct_gap_at": "zone-boundary point k = (0.5, 0, 0.5)", "band_gap_with_spin_orbit_eV": 5.21}, "ground_state": {"method": "r²SCAN", "program": "dft", "energy_above_hull_meV_per_atom": 104, "band_gap_eV": 4.27, "magnetic_order": "none"}, "notes_on_the_results": {"notes": ["The gap with spin–orbit coupling is HSE06's, less the 0.01 eV that the coupling takes from the gap in r²SCAN on this structure."]}, "run_times": {"this_property": ["HSE06 single point with band energies (12 atoms, 36 k-points, bands at 3 k-points): 11 s on 16 vCPUs (AMD EPYC).", "r²SCAN+SOC single point with band energies (12 atoms, 108 k-points, with a search for the band edges over many further k-points): 8 s on 16 vCPUs (AMD EPYC).", "Together these used 5.1 vCPU-minutes.", "Of these, the runs added for a study of the band edges with spin–orbit coupling (methods run: r²SCAN+SOC) used 2.1 vCPU-minutes.", "A calculation may also rest on runs that weren't added for it."]}}